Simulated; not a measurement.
{"formula": "Be2(BO3)(OH)", "space_group": "Pbca", "property": "relaxed structure and ground state", "method": {"name": "PBE0", "program": "dft", "in_general": "The crystal is relaxed with density functional theory in a plane-wave PAW code, using PBE0, a hybrid functional with a quarter of exact exchange, with spin. DFT starts from a learned potential's guess (PET-MAD or PET-OMat) where that lies near the starting structure, and from the starting structure too where the guess goes far. A few collinear magnetic orders are tried wherever a moment survives, and the relaxation keeps the starting symmetry unless such an order lowers it. All this is at 0 K, for perfectly ordered crystals, without zero-point energy, spin–orbit coupling, a Hubbard U or long-range dispersion forces. Here r²SCAN relaxes each crystal first and searches its magnetic orders. PBE0 then relaxes it again on a coarser k-mesh, and its energy is corrected to the usual mesh by the change that r²SCAN shows between the two. In HSE06, where we tested it, that leaves an error of about 2 meV per atom in an insulator, and up to 20 in a metal. Where both functionals give a crystal no moments and a gap of over 0.15 eV, and r²SCAN shows that the coarser mesh displaces its structure, that is corrected in the same way."}, "structure": {"cell": {"a": 4.42, "b": 9.829, "c": 12.183}, "sites": [["Be", "8c", 0.2227, 0.2392, 0.0682], ["Be", "8c", 0.2389, 0.0052, 0.1889], ["H", "8c", 0.0412, 0.1806, 0.722], ["B", "8c", 0.226, 0.109, 0.392], ["O", "8c", 0.0829, 0.6043, 0.1043], ["O", "8c", 0.1179, 0.689, 0.4643], ["O", "8c", 0.12, 0.5397, 0.3121], ["O", "8c", 0.2058, 0.1568, 0.673]], "relaxed_in": "PBE0", "starting_structure": "a calculated one from the Materials Project", "before_relaxation": {"space_group": "Pbca", "cell": {"a": 4.431, "b": 9.731, "c": 12.124}, "sites": [["Be", "8c", 0.222, 0.2354, 0.068], ["Be", "8c", 0.2397, 0.0004, 0.1893], ["H", "8c", 0.0369, 0.1876, 0.7247], ["B", "8c", 0.2262, 0.1046, 0.3938], ["O", "8c", 0.0829, 0.5985, 0.1021], ["O", "8c", 0.118, 0.6865, 0.4662], ["O", "8c", 0.1188, 0.5357, 0.3127], ["O", "8c", 0.2042, 0.1638, 0.6757]]}}, "values": {"volume_Å3_per_atom": 8.27, "density_g_per_cm3": 2.36, "formation_energy_eV_per_atom": -2.462, "band_gap_eV": 8.48, "least_direct_gap_eV": 8.48, "magnetic_order": "none"}, "notes_on_the_results": {"notes": ["Relaxed Be₂(BO₃)(OH): space group Pbca, 64 atoms in the primitive cell, 8.27 Å³ per atom, 2.36 g/cm³", "Neighbours: Be1 and Be2 have 4 O at 1.61 to 1.66 Å [BeO₄ tetrahedron, angles 105 to 116°]. H has 1 O at 0.97 Å, and faces 1 O at 1.97 Å (O–H···O 159°). B has 3 O at 1.37 Å. O1, O2 and O3 have 1 B at 1.37 Å and 2 Be at 1.61 to 1.66 Å. O4 has 1 H at 0.97 Å and 2 Be at 1.62 and 1.64 Å (Be–O–Be 134°). The shortest Be–Be distance is 2.67 Å.", "Formation energy: −2.462 eV per atom, from hcp Be (space group P6_3/mmc), H₂ molecules, α-rhombohedral B (space group R-3m) and O₂ molecules.", "Magnetism: no moments.", "r²SCAN had relaxed the crystal to 8.19 Å³ per atom.", "Band gap (PBE0): 8.48 eV, direct, at Γ. On this structure r²SCAN's gap is 6.48 eV, and direct."]}, "run_times": {"this_calculation": ["The learned potential PET-MAD, first guess at the structure, which DFT may not use (64 atoms): 17 s on 4 vCPUs (AMD EPYC).", "r²SCAN single point, 3 runs (64 atoms): from 16 s (72 k-points) to 46 s (20 k-points, spin-polarised) on 16 vCPUs, summing to 86 s.", "r²SCAN single point (64 atoms, 6 k-points): 26 s on 4 vCPUs (AMD EPYC).", "r²SCAN relaxation (64 atoms, 20 k-points, 6 steps): 9 s on 16 vCPUs (AMD EPYC).", "PBE0 relaxation (64 atoms, 6 k-points, 6 steps): 44 s on 16 vCPUs (AMD EPYC).", "r²SCAN single point with band energies, 2 runs (64 atoms, 20 k-points): 6 s (bands at 4 k-points) and 16 s (bands at 54 k-points) on 16 vCPUs (AMD EPYC).", "PBE0 single point (64 atoms, 12 k-points): 19 s on 16 vCPUs (AMD EPYC).", "Together these used 51 vCPU-minutes."]}}